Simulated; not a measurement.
{"step": "Ru(acac)3* → Ru(acac)2* + acac*", "covered_by": "Si*, 20 in the cell, or 12.6 a nm²", "abbreviations": {"acac": "acetylacetonate, C5H7O2"}, "face": "Ru(0001)", "about": "Part of a network of reactions for the thermal atomic layer deposition of Ru on itself. The slab was cut from the crystal at rev-vdW-DF2's lattice (a = 2.711, c = 4.276 Å), and is 6.4 Å thick, with its lowest 50% of atoms held. In rev-vdW-DF2's tests of this slab with Cl, CO and an adatom, a finer k-mesh than the energies' moved an energy of adsorption by up to 0.01 eV (0.5%), a wider cell (where the site was the same) by 0.01 eV (0.6%), and more held layers by 0.07 eV (3.3%), where the percentages are of those energies' mean size.", "method": "Plane-wave PAW DFT in our DFT code. rev-vdW-DF2 made the structures and vibrations, from starts that learned potentials proposed, and r²SCAN+rVV10, optB88-vdW and RPBE are single points on those structures. optB88-vdW is close kin to rev-vdW-DF2, so their agreement shows little. RPBE has no dispersion, so it binds large fragments too weakly, to the slab and to each other. A star marks what is adsorbed. Energies are electronic, with no zero-point energy unless they say so. PET-MAD ran with D3 dispersion. The slab is Ru100, with its lowest 50 atoms held, in a cell of 1.59 nm² by 30 Å, with a dipole correction. Its k-mesh is 2×2 shifted for structures and 3×3 shifted for energies, which are extrapolated from a Gaussian smearing of 0.2 eV. Each energy had a search for lower electronic states. rev-vdW-DF2's also tested for a magnet, and the other methods have spin only where it found one. In a bond or a structure the slab's atoms are marked (s) and the layer's (l), and z is from the slab's highest atom under the layer alone. Atoms count as bonded within 1.22 times the sum of their covalent radii plus 0.1 Å, and hollows of different stacking aren't told apart. Wavenumbers are with the slab held still, so by the reduced mass the stretch of a bond to one of its atoms is too low, by up to about half where that atom is much the lighter. The layer is held still too, so the stretch of a heavy atom's bond to one of its light atoms can be several times too low. The layer serves as the surface. Its atoms stay near their places in the lowest arrangement found in which all touch the slab, and none of the slab's moves by over about 1.8 Å. Each energy is taken against that layer alone. Whatever the equation names is added to the whole layer. Whether such a layer would form, or last at a process's temperature, isn't tested here. Each reactant and product is at its lowest found, in a cell of its own with the whole layer. But Ru(acac)3* was sought by landing the free molecule, so a lower form may lie behind a barrier. A path may pass through such a form, and the values still count from the given one.", "the_layer_alone_in_rev-vdW-DF2": {"copies_by_their_bonds": {"Si to 3 Ru": 17, "Si to 2 Ru": 3}, "contacts_of_bonding_length_between_copies": {"Si–Si": 27}}, "search": "The learned potential PET-MAD began 64 scans, and refined the lowest. Another search began from a low pose of Ru(acac)3* that DFT had relaxed. DFT tried only the lowest few paths, and a lower one may exist. Moves between sites are taken to be faster than the step.", "known_errors": ["Against 15 barriers of small molecules on Ru, Rh, Ir and NiAl, derived from measurements (three are those of functionals that match molecular beams, one of them RPBE), the mean absolute error was 0.41 eV (46% of the mean size) in rev-vdW-DF2, 0.50 (55%) in r²SCAN+rVV10, 0.35 (39%) in optB88-vdW and 0.16 (18%) in RPBE. On average rev-vdW-DF2 put the 7 from the gas 0.56 eV (77%) too low, the 5 splittings on the surface 0.29 eV (31%) too low and the 3 recombinations 0.28 eV (22%) too high. In rev-vdW-DF2, 29 differences between them of over 0.2 eV (0.87 on average) were 58% off, and 86% had the right sign. So rev-vdW-DF2 missed our pass mark (0.2 eV and 25%, with differences under 50% off and 85% right in sign). RPBE met it. Trends between faces are barely tested. No measured case had a halogen, a precursor or a large ligand, or was on Mo or a silicide.", "In all 26 whole reactions that were checked against tabulated enthalpies (of metal halides, carbonyls and RuO₄), all four methods put the way from the gaseous precursor to the film too far uphill, by a mean 1.6 to 1.9 eV a molecule (47% to 57% of the mean size). Their spread doesn't show this error, and how it's shared among the steps is unknown.", "That check is of clean faces. Among spectators only two values were checked, water's binding among O on Ru and CO's barrier to burning among O on Rh (with 0.44 of a layer, against the measured 0.5), and the mean absolute error was 0.18 eV (20% of the mean size) in rev-vdW-DF2, 0.33 (37%) in r²SCAN+rVV10, 0.18 (21%) in optB88-vdW and 0.27 (30%) in RPBE. These are too few for a pass.", "A lower arrangement may exist. A fragment that is no step's reactant has seldom had such a start.", "Of 161 random states and tops on covered faces, a search twice as long from another seed found one lower by over 0.1 eV for 29 (18%), by 1.12 eV at most, and only a higher one for 25. It found one for 1 of the 2 that had none.", "In 14 random cases with no spin in the narrower cells, VASP's r²SCAN+rVV10 gave the saddles' heights over their two ends within 0.008 eV of this program's on average (1.0% of their mean size), and 0.04 eV at worst."], "outcome": "On the lowest proposed path DFT couldn't converge this step's saddle, so the barrier is only an estimate, which may be too high or too low. The top is no stationary point: DFT relaxed it with its reacting coordinates held where PET-MAD's path was highest, and with springs on any other bond within the adsorbate that was about to part. Its distances from the slab were held too, as a first relaxation slid away from that point or was otherwise unsound. ", "top_above_the_reactants_eV": {"clean": {"rev-vdW-DF2": 0.41, "r²SCAN+rVV10": 0.45, "optB88-vdW": 0.37, "RPBE": 0.32}}, "top_above_the_free_molecule_eV": {"clean": {"rev-vdW-DF2": -2.89, "r²SCAN+rVV10": -3.43, "optB88-vdW": -2.86, "RPBE": 1.33}}, "in_rev-vdW-DF2": {"apart": {"Ru(acac)3*": "no bond to the slab"}, "at_the_top": {"bonds_to_the_slab_Å": {"O15–Si(l)": [2.23]}, "own_bonds_Å": {"C2–C6": 1.5, "Ru1–O7": 2.08, "C6–O7": 1.28, "C6–C8": 1.43, "C8–C10": 1.39, "C10–C11": 1.49, "Ru1–O15": 2.13, "C10–O15": 1.34, "C16–C20": 1.5, "Ru1–O21": 2.0, "C20–O21": 1.28, "C20–C22": 1.4, "C22–C24": 1.4, "C24–C25": 1.51, "Ru1–O29": 2.02, "C24–O29": 1.28, "C30–C34": 1.51, "Ru1–O35": 2.0, "C34–O35": 1.29, "C34–C36": 1.41, "C36–C38": 1.41, "C38–C39": 1.5, "Ru1–O43": 2.05, "C38–O43": 1.29}, "bader_charge_e": -0.32, "bader_charges_e": {"Ru1": 1.5, "C2": 0.01, "C6": 0.77, "O7": -1.07, "C8": -0.05, "C10": 0.62, "C11": 0.01, "O15": -1.16, "C16": 0.03, "C20": 0.73, "O21": -1.06, "C22": -0.06, "C24": 0.74, "C25": 0.02, "O29": -1.09, "C30": 0.01, "C34": 0.72, "O35": -1.06, "C36": -0.06, "C38": 0.72, "C39": -0.0, "O43": -1.09}, "work_function_eV": {"the_layer_alone": 4.98, "with_it": 3.89}, "moment_of_the_cell_μB": 0.43}}, "notes": ["Ru(acac)3* is bound differently on the clean face (Ru to 1 Ru; C to 1 Ru (×5); O to 1 Ru (×3)), so the two faces' values are of unlike states.", "Ru(acac)3* is taken as it lands from the gas, with no full bond from its Ru to the slab. A form with one may be much lower, and may be the one in which it lands on another face.", "On the clean face, the reactants are still whole on both sides of the saddle, so it only changes how they're bound.", "The two faces' tops are bound in unlike ways, so their difference includes a change of path.", "In RPBE the reactant lies above the free molecule at this structure, so barriers and rates from that state mean little there."], "doubts": ["Some of these results are doubtful; see the notes after them."], "notes_on_the_results": {"doubts": ["Ru(acac)3* moves distant atoms of the slab or the layer by up to 0.71 Å, so its energy may include a change of the face itself.", "In rev-vdW-DF2 2 of 4 starts of Ru(acac)3* didn't stay as they were. The lowest of those moved an atom of the surface by 1.8 Å, 0.06 eV below the given state, which may be short-lived."]}, "run_times": ["a search for a fragment's layers with the learned potential PET-MAD (137 atoms): 3,958 s on 16 vCPUs (AMD EPYC).", "anneals by molecular dynamics, and relaxations with a learned potential, and not DFT (120 atoms): 50 s on one shared H100.", "relaxations with a learned potential, and not DFT (120 atoms): 1 s on one shared H100.", "rev-vdW-DF2 relaxation of a slab in our DFT code, 5 runs (120 atoms): 165 to 324 s each on 16 vCPUs (AMD EPYC, Intel Xeon).", "rev-vdW-DF2 single point on a slab in our DFT code, with a search for lower electronic states, 2 runs (120 atoms): 242 to 1,094 s each on 16 vCPUs (Intel Xeon).", "a search for a fragment's poses with the learned potential PET-MAD (163 atoms): 2,716 s on 16 vCPUs (AMD EPYC).", "a search for a step's saddles with the learned potential PET-MAD, 3 runs (163 atoms): 7,666 to 9,395 s each on 16 vCPUs (AMD EPYC, Intel Xeon).", "rev-vdW-DF2 search for a saddle and its ends in our DFT code, with the learned potential PET-MAD choosing the steps, 2 runs (163 atoms): 11,099 to 22,500 s each on 16 vCPUs (AMD EPYC).", "a run of our DFT code that needed more memory (120 atoms): 539 s on 16 vCPUs (Intel Xeon).", "rev-vdW-DF2 single point on a slab in our DFT code, with a search for lower electronic states, 2 runs (120 to 163 atoms): 708 to 1,443 s each on 32 vCPUs (AMD EPYC, Intel Xeon).", "r²SCAN+rVV10 single point on a slab in our DFT code, with a search for lower electronic states (120 atoms): 519 s on 16 vCPUs (AMD EPYC).", "optB88-vdW single point on a slab in our DFT code, with a search for lower electronic states (120 atoms): 121 s on 16 vCPUs (AMD EPYC).", "RPBE single point on a slab in our DFT code, with a search for lower electronic states (120 atoms): 141 s on 16 vCPUs (AMD EPYC).", "rev-vdW-DF2 relaxation of a held top in our DFT code, with the learned potential PET-MAD choosing the steps, 2 runs (163 atoms): 1,254 to 2,002 s each on 16 vCPUs (Intel Xeon).", "r²SCAN+rVV10 single point on a slab in our DFT code, with a search for lower electronic states (163 atoms): 1,209 s on 32 vCPUs (AMD EPYC).", "optB88-vdW single point on a slab in our DFT code, with a search for lower electronic states (163 atoms): 1,021 s on 32 vCPUs (Intel Xeon).", "RPBE single point on a slab in our DFT code, with a search for lower electronic states (163 atoms): 2,185 s on 32 vCPUs (Intel Xeon).", "rev-vdW-DF2 force constants of an adsorbate by finite differences in our DFT code, 8 runs (163 atoms): 3,930 to 12,298 s each on 16 vCPUs (Intel Xeon)."]}